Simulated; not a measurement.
{"formula": "CdZn4Te4Se", "space_group": "Imm2", "property": "point defect", "of": {"defect": "F on Te's site", "site": ["Te", "4d", 0, 0.3027, 0.2844]}, "method": {"name": "r²SCAN+rVV10 supercell at one k-point, searched from several starting structures in PBEsol, corrected for its size, and set against HSE06's band edges", "program": "VASP 6.6.1, with our DFT code for the band edges and the permittivity, and pydefect 0.10.1 for the correction"}, "notes": ["F₂ is taken as no richer than at 1000 K and 1 bar, and all else is at 0 K.", "Only the nearest neighbours are listed, so longer bonds may be left out.", "The remaining notes are on the crystal's structure and ground state.", "The gap in r²SCAN+rVV10 is typically 20 to 30% too narrow, by our tests.", "With spin–orbit coupling a gap in r²SCAN+rVV10 is usually too narrow, so it needn't be nearer the real one than the gap without."], "caution": "Some of these results are doubtful; see the notes after them.", "structure": {"cell": {"a": 4.304, "b": 21.417, "c": 6.097}, "sites": [["Cd", "2a", 0, 0, 0], ["Zn", "4d", 0, 0.2029, 0.0334], ["Zn", "4d", 0, 0.4032, 0.0313], ["Te", "4d", 0, 0.1029, 0.2845], ["Te", "4d", 0, 0.3027, 0.2844], ["Se", "2b", 0, 0.5, 0.2459]], "relaxed_in": "r²SCAN+rVV10", "starting_structure": "a calculated one, made by putting other elements into a structure from the Materials Project or the Crystallography Open Database and relaxing it with the learned potential PET-OMat"}, "values": {"host_band_gap_eV": 2.03, "stable_charges": [1, -1], "transition_levels": [{"charges": "+1/-1", "above_valence_band_eV": 1.32, "below_conduction_band_eV": 0.71}], "formation_energy_with_fermi_level_at_valence_band_top_eV": {"+1": 0.66, "0": 2.57, "-1": 3.31}, "formation_energy_with_fermi_level_in_mid_gap_eV": 1.68, "growth_for_these_energies": {"favours_the_defect": "most", "chemical_potentials_from_elements_at_0_K_eV": {"F": -3.91, "Te": -1.03}, "in_equilibrium_with": ["the phases into which the crystal would decompose, in its place", "elemental Cd", "solid CdTe from the Materials Project", "solid ZnTe from the Materials Project", "solid ZnF₂ from the Materials Project"]}}, "ground_state": {"method": "r²SCAN+rVV10", "program": "our DFT code", "energy_above_hull_meV_per_atom": 13, "magnetic_order": "none"}, "notes_on_the_results": {"notes": ["Charges from +1 to −1 were calculated, in a supercell of 50 atoms whose images lie 10.5 Å apart. There, at one mean-value k-point, away from Γ, VASP relaxed twelve defect structures with PBEsol, and then, with r²SCAN+rVV10, the best at each charge that the defect held. A relaxation stops, often at its first step in the second functional, once it is predicted to gain under 4 meV more in the first or 8 meV in the second, and that gain is counted. One that runs out of steps may have up to 50 meV left. The size correction (after Kumagai and Oba) uses a static permittivity of 10.3. Of two sites it is on the one that is lowest at a charge of +1, by 0.19 eV in PBEsol. Its other charges were started only there, and on another site its levels may differ.", "Aligned by the mean electrostatic potential, HSE06's valence-band top lies 0.26 eV below r²SCAN+rVV10's, and its conduction-band bottom 0.21 eV above r²SCAN+rVV10's, whose gap is 1.56 eV with the supercell's settings. These values leave out spin–orbit coupling, which narrows the ground state's gap by 0.23 eV. Unless it is said below, a deep level stays put while those edges move, so its depth changes by that edge's shift.", "The level (+1/−1) takes more than one electron at once (negative U), and there the charge 0 lies 0.58 eV higher.", "At a charge of +1, it has 2 Zn at 2.00 Å, where Te had 4 Zn at 2.64 Å (of which 2 Zn are now 3.77 to 3.88 Å away), and lies 0.9 Å off the site. At a charge of −1, it has 2 Zn at 2.01 Å, where Te had 4 Zn at 2.64 Å (of which 2 Zn are now 3.02 to 3.11 Å away), and lies 1.2 Å off the site, and 2 Zn atoms have moved 0.8 to 0.9 Å towards the defect's site.", "These energies put the crystal 13 meV per atom above its competing phases of other formulas, which is within the functional's error, so it is taken as level with them, which narrows the chemical potentials' range or fixes them."], "on_the_method": {"known_error": "Twenty donors' levels were 0.15 eV from measured ones on average, but the seven deeper than 0.1 eV were 0.4 off and the worst 1.4; formation energies were 0.5 eV off for Schottky and Frenkel pairs, nearly all in halides, and a like calculation of neutral oxygen vacancies was 0.8 eV off."}}, "run_times": {"this_property": ["Our DFT code, r²SCAN single point, 2 runs (10 atoms): 8 s (36 k-points) and 19 s (200 k-points) on 4 vCPUs (AMD EPYC 9R45).", "Our DFT code, r²SCAN single point with band energies, 2 runs (10 atoms, 36 k-points): 14 s (bands at 4 k-points) and 42 s (bands at 60 k-points) on 4 vCPUs (Intel Xeon).", "Our DFT code, HSE06 single point (10 atoms, 48 k-points): 87 s on 16 vCPUs (AMD EPYC).", "Our DFT code, r²SCAN single point with band energies (10 atoms, 100 k-points, bands at 4 k-points): 13 s on 4 vCPUs (AMD EPYC).", "Our DFT code, r²SCAN DFPT Γ-point phonons, permittivity and Born charges with their ground state (10 atoms, 64 k-points, 432-point k-mesh for the density and further k-points of its own for the field's response): 2.0 min on 16 vCPUs (AMD EPYC).", "pydefect, finite-size charge corrections, 11 runs: 2 to 3 s each on 4 vCPUs, summing to 24 s.", "Its runs, timed or not, include those on the perfect crystal, and any on an element, but not those behind its hull of competing phases."]}}